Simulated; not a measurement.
{"formula": "LaAg", "space_group": "Pm-3m", "property": "relaxed structure and ground state", "method": {"name": "r²SCAN", "program": "dft", "in_general": "The crystal is relaxed with density functional theory in a plane-wave PAW code, using r²SCAN, a meta-GGA functional, with spin. DFT starts from a learned potential's guess (PET-MAD or PET-OMat) where that lies near the starting structure, and from the starting structure too where the guess goes far. A few collinear magnetic orders are tried wherever a moment survives, and the relaxation keeps the starting symmetry unless such an order lowers it. All this is at 0 K, for perfectly ordered crystals, without zero-point energy, spin–orbit coupling, a Hubbard U or long-range dispersion forces."}, "structure": {"cell": {"a": 3.816}, "sites": [["La", "1a", 0, 0, 0], ["Ag", "1b", 0.5, 0.5, 0.5]], "relaxed_in": "r²SCAN", "starting_structure": "a calculated one from the Materials Project", "before_relaxation": {"space_group": "Pm-3m", "cell": {"a": 3.811}, "sites": [["La", "1a", 0, 0, 0], ["Ag", "1b", 0.5, 0.5, 0.5]]}}, "values": {"volume_Å3_per_atom": 27.79, "density_g_per_cm3": 7.37, "formation_energy_eV_per_atom": -0.26, "cohesive_energy_eV_per_atom": 3.66, "band_gap_eV": 0.0, "magnetic_order": "none"}, "notes_on_the_results": {"notes": ["Relaxed LaAg: space group Pm-3m, 2 atoms in the primitive cell, 27.79 Å³ per atom, 7.37 g/cm³", "Neighbours: La has 8 Ag at 3.31 Å and 6 La at 3.82 Å. Ag has 8 La at 3.31 Å [cube]. The shortest Ag–Ag distance is 3.82 Å.", "Formation energy: −0.260 eV per atom, from double hcp La (space group P6_3/mmc) and fcc Ag (space group Fm-3m).", "Magnetism: no moments. No lower state came from starting with parallel or opposed spins.", "Band gap (r²SCAN): none, so it is a metal. The density of states at the Fermi level, averaged over about 0.1 eV, is 0.75 per eV per atom."]}, "run_times": {"this_calculation": ["The learned potential PET-MAD, first guess at the structure, which DFT may not use (2 atoms): 10 s on 4 vCPUs (AMD EPYC).", "r²SCAN single point, 9 runs: from 1 s (2 atoms, 11×11×11 k-mesh, light settings) to 12 s (4 atoms, 512 k-points, spin-polarised, light settings) on 4 vCPUs, summing to 49 s.", "r²SCAN relaxation, 2 runs (2 atoms, 4 steps): 11 s (13×13×13 k-mesh) and 17 s (4,000 k-points) on 4 vCPUs (Intel Xeon 6975P-C).", "r²SCAN single point with band energies (2 atoms, 864 k-points, bands at 140 k-points): 4 s on 4 vCPUs (Intel Xeon 6975P-C).", "Together these used 6.1 vCPU-minutes."]}}